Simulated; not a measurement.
{"subject": "A step of wet etching: the Zr–O bond of Zr(OH)₃–OZr(OH)₃, attacked in water by HF, with 4 further water molecules", "context": "The cluster is a free molecule that stands for one site of ZrO₂, with no lattice to hold it. A metal starts with at most four neighbours here, fewer than it has in many solids, and so may react far more easily than its film. Its levels include its uptake of water, which is taken to be fast, so they aren't like for like with a nonmetal's. It can take up only the case's own few waters, which it shares with any second metal, so it may still have too few. The etchant is met in dilute HF. Clusters and etchants are crossed systematically, so this needn't be a workable etch, and one step's rate isn't a film's etch rate.", "cluster_smiles": "[OH][Zr]([OH])([OH])[O:2][Zr:1]([OH])([OH])[OH]", "etchant_smiles": "[FH:3]", "numbered_atoms": "1 is the centre, 2 leaves it, and 3 or an atom like it attacks. Protons on N, O, S and halogens are free to move, so the names are of the starting forms.", "total_charge": 0, "method": {"search": "A learned potential (OrbMol-v2), with a correction for the solvent that we fitted to DFT, searched at random for the complexes, intermediates and saddles, with protons passing directly or by way of the other molecules. It kept only paths on which the named etchant breaks the named bond, though a water may bind the centre too, and which leave the cluster's other bonds whole. So an attack by another of the molecules, on another bond or on a capping group may be faster. It also left out structures with a further bridge to a metal, which can be much lower. Most of that search ran on a quicker network that we taught to copy the potential, which then refined the lowest. A second search tried more of the waters on each metal, and other ways of sharing them and their protons, at the minima and saddles of the likelier paths, and a third did so again at those that then seemed to decide the barrier. DFT converged those that seemed clearly lower, and ωB97M-V chose among them. B3LYP-D4 binds each of a metal's ligands about 10 kJ/mol more weakly than ωB97M-V. That, and its liking for H₃O⁺, were then allowed for in choosing those forms, the paths and the side wells. All structures are closed shells, so no path by way of radicals, or of the solid's own electrons and holes, was searched.", "structures_and_vibrations": "B3LYP-D4 in PySCF, in a C-PCM continuum of water with SMD's radii (but at least 2 Å for metals), then converged the lowest candidates, followed each saddle downhill to both its ends by relaxations in short steps, and gave the vibrations, by differences of its forces. Its basis is def2-SVP on H to F, and def2-TZVP on heavier atoms without the main groups' f functions, with diffuse functions on N, chalcogens and halogens. Every structure, vibration and energy here is from DFT or beyond. ", "energies": "Final energies are single points by PySCF, in the def2-TZVPD basis with density fitting, in SMD's continuum of water at 25 °C, with SMD18's radii for Br and I and at least 2 Å for each metal. Elements past Kr have def2's scalar-relativistic core potentials, and there is no other relativity, no spin–orbit coupling and no counterpoise correction. The second continuum is C-PCM, with 1.2 times the van der Waals radii (1.32 Å for H, and at least 2.4 Å for metals) and no surface tensions. The values in a vacuum are on the same structures. There most ions with two or more negative charges don't bind their last electrons, which only the basis holds in. CCSD(T) is a composite estimate of its basis limit in a vacuum, with ωB97M-V's solvation energy added: Hartree–Fock in quadruple zeta, MP2's correlation extrapolated from triple and quadruple zeta (both by PySCF), and Psi4's DLPNO-CCSD(T) less its local MP2 in triple zeta, with its normal cut-offs, but for a tight one on pairs and looser ones on triples. The bases are jun-cc-pV(n+d)Z for H, B to F and Al to Cl, cc-pwCVnZ for the d block, and aug-cc-pwCVnZ less its highest diffuse shell for the heavier p block, with core potentials from Cu on. The d block's outer cores and the heavier p block's d shells are correlated, and other cores are frozen. On 14 small reactions of ours, the local approximation was 0.014 eV (0.6% of their mean size) from canonical CCSD(T) on average, and at most 0.04 eV (3%), and bound every complex a little too weakly.", "charges_and_bond_orders": "Charges, Wiberg's bond orders (both in intrinsic atomic orbitals) and frontier levels are ωB97M-V's in SMD. Atoms are numbered by their lines in that point's own structure, and angles are in degrees.", "free_energies": "A free energy adds to each method's energy the zero-point and thermal terms of a rigid rotor and harmonic oscillator, with Grimme's free-rotor entropy for soft modes, at 1 mol/L. Each state is the lowest arrangement that was found for it, with no symmetry number or entropy of conformers, so values are for one bond. Changes of conformer and of hydrogen bonds, the moves of protons away from an intermediate's centre or within the reactants' and products' complexes, and a metal's uptake of water are all taken to be fast.", "barriers_and_rates": "The barrier is the largest rise in free energy along the path, from the separate reactants, their complex, or any intermediate that is reached before that rise's top. B3LYP-D4, with estimated thermal terms, judges which minima off the path are so reached. But where such a minimum seemed deep enough to raise the barrier, and its way in lay within about 30 kJ/mol of that top, ωB97M-V at 25 °C settles it for all methods. Every method's barrier is along the path that is lowest by ωB97M-V, which needn't be its own lowest. Rates are Eyring's, with no tunnelling or recrossing. The continuum is that of pure water at 25 °C at every temperature, which is a rough stand-in for a hot or concentrated bath, and its own entropy is counted in the energy. Bringing molecules together costs a gas's entropy here, so a barrier from the separate reactants probably grows too fast with temperature, by roughly 15 kJ/mol in 100 K, and these rates give no reliable activation energy."}, "known_errors": "These calculations missed their check against measurements, in every method. On 31 measured rates of molecules in water, ωB97M-V's barriers are 13 kJ/mol (17%) off on average, which is over a hundredfold in rate. It orders 49 of 53 clearly different pairs of molecules' rates rightly, but its differences are about as far off as the measured ones are large. Against 19 etch rates of Si, Ge and their compounds, each taken as one site's barrier, it's 27 kJ/mol (30%) off, and orders only 16 of 21 clear pairs rightly, so it doesn't predict selectivities. Its 22 activation energies are 30 kJ/mol (51%) too low on average. No molecule tested an oxidation, fluoride's attack on Si, or any bond of Si or Ge but Si–O, and nothing tested HfO₂, ZrO₂, a low-k film or any III–V compound but AlN. For metals, ωB97M-V's barriers are 15 kJ/mol (29%) too low on average for eight exchanges on dissolved Al and Ga. Against nine etch rates of metals' oxides they are 44 (54%) too low, and order only 8 of 14 clear pairs rightly. In our own tests, three new searches in place of the one, with an earlier and less thorough way of following them up, moved 102 barriers by 4 kJ/mol (6%) on average, 13 of them by over 10, and by at most 26. Converging and vibrating the structures again in a triple-zeta basis on every atom moved 21 smaller cases' barriers by 1.2 kJ/mol (1.4%) on average, and by at most 4. The forces leave out the grid's response. Adding it, on a finer grid, moved 34 structures' free energies by 0.3 kJ/mol on average (0.4% of a typical barrier), and by at most 3.", "separate_reactants": {"about": "The zero of every level is the cluster alone at 1 mol/L, and the etchant together with its waters at 1 mol/L, each in the continuum. Its metal has taken up no more water there, so the other levels include any that it then binds.", "cluster": {"centre": "Zr6", "centre's_charge": 1.84, "centre's_neighbours": [{"atoms": "Zr6–O5", "group": "O(Zr), which leaves", "length_ang": 1.965, "bond_order": 0.93, "charge": -0.84, "hydrogen_bonds_accepted": 0}, {"atoms": "Zr6–O7", "group": "OH", "length_ang": 2.01, "bond_order": 0.8, "charge": -0.86, "hydrogen_bonds_accepted": 1, "angle_from_the_leaving_atom": 103}, {"atoms": "Zr6–O8", "group": "OH", "length_ang": 1.994, "bond_order": 0.86, "charge": -0.87, "hydrogen_bonds_accepted": 0, "angle_from_the_leaving_atom": 111}, {"atoms": "Zr6–O9", "group": "OH", "length_ang": 1.986, "bond_order": 0.89, "charge": -0.86, "hydrogen_bonds_accepted": 0, "angle_from_the_leaving_atom": 114}], "highest_filled_eV": -10.892, "lowest_empty_eV": 0.507}, "etchant_with_its_waters": {"molecules": "HF + 4 H₂O", "highest_filled_eV": -11.544, "imaginary_modes_counted_as_real_per_cm": ["13i"]}}, "mechanism": "binding first: the metal takes a new group, beside its waters or in place of one, and the bond breaks afterwards", "lowest_path_found": [{"point": "the reactants' complex", "molecules": "Zr₂H₁₅O₁₁⁺ + F⁻", "free_energy_at_25_C_kJ_per_mol": {"ωB97M-V": -90.9, "PBE0-D3(BJ)": -61.2, "r²SCAN-D4": -86.4, "LC-ωPBE-D3(BJ)": -88.7, "ωB97M-V in C-PCM": -130.5}, "energy_without_thermal_terms_by_ωB97M-V_kJ_per_mol": -166.4, "centre": "Zr6", "centre's_charge": 1.77, "centre's_neighbours": [{"atoms": "Zr6–O5", "group": "OH(Zr), which leaves", "length_ang": 2.141, "bond_order": 0.5, "charge": -0.83, "hydrogen_bonds_accepted": 0}, {"atoms": "Zr6–O8", "group": "OH₂", "length_ang": 2.255, "bond_order": 0.35, "charge": -0.74, "hydrogen_bonds_accepted": 0, "angle_from_the_leaving_atom": 83}, {"atoms": "Zr6–O9", "group": "OH", "length_ang": 1.988, "bond_order": 0.92, "charge": -0.83, "hydrogen_bonds_accepted": 0, "angle_from_the_leaving_atom": 166}, {"atoms": "Zr6–O12", "group": "OH₂", "length_ang": 2.184, "bond_order": 0.46, "charge": -0.73, "hydrogen_bonds_accepted": 0, "angle_from_the_leaving_atom": 80}, {"atoms": "Zr6–O13", "group": "OH₂", "length_ang": 2.229, "bond_order": 0.4, "charge": -0.72, "hydrogen_bonds_accepted": 0, "angle_from_the_leaving_atom": 83}, {"atoms": "Zr6–O14", "group": "OH", "length_ang": 1.981, "bond_order": 0.92, "charge": -0.83, "hydrogen_bonds_accepted": 0, "angle_from_the_leaving_atom": 96}]}, {"point": "saddle 1", "what": "Between the two ends of its descents, Zr6–F10 forms.", "unstable_mode_per_cm": "103i", "that_mode_mostly_changes": ["Zr6–F10"], "free_energy_at_25_C_kJ_per_mol": {"ωB97M-V": -61.9, "PBE0-D3(BJ)": -39.7, "r²SCAN-D4": -63.1, "LC-ωPBE-D3(BJ)": -55.7, "ωB97M-V in C-PCM": -91.4}, "energy_without_thermal_terms_by_ωB97M-V_kJ_per_mol": -148.6, "centre": "Zr6", "centre's_charge": 1.76, "centre's_neighbours": [{"atoms": "Zr6–O5", "group": "O(Zr), which leaves", "length_ang": 2.007, "bond_order": 0.8, "charge": -0.81, "hydrogen_bonds_accepted": 0}, {"atoms": "Zr6–O7", "group": "OH₂", "length_ang": 2.318, "bond_order": 0.3, "charge": -0.73, "hydrogen_bonds_accepted": 0, "angle_from_the_leaving_atom": 80}, {"atoms": "Zr6–O8", "group": "OH", "length_ang": 2.017, "bond_order": 0.81, "charge": -0.91, "hydrogen_bonds_accepted": 0, "angle_from_the_leaving_atom": 138}, {"atoms": "Zr6–O9", "group": "OH", "length_ang": 1.993, "bond_order": 0.89, "charge": -0.85, "hydrogen_bonds_accepted": 0, "angle_from_the_leaving_atom": 109}, {"atoms": "Zr6–F10", "group": "F", "length_ang": 3.03, "bond_order": 0.07, "charge": -0.68, "hydrogen_bonds_accepted": 3, "angle_from_the_leaving_atom": 78}, {"atoms": "Zr6–O13", "group": "OH", "length_ang": 2.071, "bond_order": 0.67, "charge": -0.85, "hydrogen_bonds_accepted": 1, "angle_from_the_leaving_atom": 88}]}, {"point": "intermediate 1", "what": "an intermediate with the bond whole, and a new group other than water on the metal", "molecules": "Zr₂H₁₃O₁₀F + H₂O", "free_energy_at_25_C_kJ_per_mol": {"ωB97M-V": -128.1, "PBE0-D3(BJ)": -96.3, "r²SCAN-D4": -122.0, "LC-ωPBE-D3(BJ)": -120.2, "ωB97M-V in C-PCM": -177.9}, "energy_without_thermal_terms_by_ωB97M-V_kJ_per_mol": -212.0, "centre": "Zr6", "centre's_charge": 1.73, "centre's_neighbours": [{"atoms": "Zr6–O5", "group": "O(Zr), which leaves", "length_ang": 2.012, "bond_order": 0.8, "charge": -0.83, "hydrogen_bonds_accepted": 0}, {"atoms": "Zr6–O8", "group": "OH₂", "length_ang": 2.298, "bond_order": 0.32, "charge": -0.74, "hydrogen_bonds_accepted": 0, "angle_from_the_leaving_atom": 85}, {"atoms": "Zr6–O9", "group": "OH", "length_ang": 2.046, "bond_order": 0.73, "charge": -0.85, "hydrogen_bonds_accepted": 1, "angle_from_the_leaving_atom": 94}, {"atoms": "Zr6–F10", "group": "F", "length_ang": 2.005, "bond_order": 0.66, "charge": -0.59, "hydrogen_bonds_accepted": 0, "angle_from_the_leaving_atom": 97}, {"atoms": "Zr6–O12", "group": "OH₂", "length_ang": 2.324, "bond_order": 0.31, "charge": -0.73, "hydrogen_bonds_accepted": 0, "angle_from_the_leaving_atom": 80}, {"atoms": "Zr6–O13", "group": "OH", "length_ang": 2.037, "bond_order": 0.77, "charge": -0.9, "hydrogen_bonds_accepted": 0, "angle_from_the_leaving_atom": 159}]}, {"point": "saddle 2", "what": "Between the two ends of its descents, H21 moves from O14 to O5 and H24 moves from O7 to O14.", "unstable_mode_per_cm": "588i", "that_mode_mostly_changes": ["O14–H21", "O5–H21", "O14–H24", "O7–H24"], "free_energy_at_25_C_kJ_per_mol": {"ωB97M-V": -97.6, "PBE0-D3(BJ)": -72.2, "r²SCAN-D4": -101.1, "LC-ωPBE-D3(BJ)": -97.0, "ωB97M-V in C-PCM": -140.3}, "energy_without_thermal_terms_by_ωB97M-V_kJ_per_mol": -161.1, "centre": "Zr6", "centre's_charge": 1.75, "centre's_neighbours": [{"atoms": "Zr6–O5", "group": "OH(Zr), which leaves", "length_ang": 2.096, "bond_order": 0.58, "charge": -0.85, "hydrogen_bonds_accepted": 0}, {"atoms": "Zr6–O8", "group": "OH₂", "length_ang": 2.312, "bond_order": 0.31, "charge": -0.73, "hydrogen_bonds_accepted": 0, "angle_from_the_leaving_atom": 83}, {"atoms": "Zr6–O9", "group": "OH", "length_ang": 1.998, "bond_order": 0.87, "charge": -0.86, "hydrogen_bonds_accepted": 0, "angle_from_the_leaving_atom": 98}, {"atoms": "Zr6–F10", "group": "F", "length_ang": 2.023, "bond_order": 0.61, "charge": -0.61, "hydrogen_bonds_accepted": 0, "angle_from_the_leaving_atom": 157}, {"atoms": "Zr6–O12", "group": "OH", "length_ang": 1.994, "bond_order": 0.88, "charge": -0.85, "hydrogen_bonds_accepted": 0, "angle_from_the_leaving_atom": 97}, {"atoms": "Zr6–O13", "group": "OH₂", "length_ang": 2.298, "bond_order": 0.32, "charge": -0.73, "hydrogen_bonds_accepted": 0, "angle_from_the_leaving_atom": 83}], "other_changing_bonds": [{"atoms": "O5–H21", "length_ang": 1.117, "bond_order": 0.51}, {"atoms": "O7–H24", "length_ang": 1.099, "bond_order": 0.54}, {"atoms": "O14–H21", "length_ang": 1.342, "bond_order": 0.32}, {"atoms": "O14–H24", "length_ang": 1.36, "bond_order": 0.31}]}, {"point": "intermediate 2", "what": "an intermediate with the bond whole, and a new group other than water on the metal", "molecules": "Zr₂H₁₃O₁₀F + H₂O", "free_energy_at_25_C_kJ_per_mol": {"ωB97M-V": -139.4, "PBE0-D3(BJ)": -105.6, "r²SCAN-D4": -129.6, "LC-ωPBE-D3(BJ)": -134.1, "ωB97M-V in C-PCM": -186.8}, "energy_without_thermal_terms_by_ωB97M-V_kJ_per_mol": -217.1, "centre": "Zr6", "centre's_charge": 1.77, "centre's_neighbours": [{"atoms": "Zr6–O5", "group": "OH(Zr), which leaves", "length_ang": 2.202, "bond_order": 0.42, "charge": -0.83, "hydrogen_bonds_accepted": 0}, {"atoms": "Zr6–O8", "group": "OH", "length_ang": 2.073, "bond_order": 0.65, "charge": -0.86, "hydrogen_bonds_accepted": 1, "angle_from_the_leaving_atom": 91}, {"atoms": "Zr6–O9", "group": "OH", "length_ang": 2.011, "bond_order": 0.85, "charge": -0.86, "hydrogen_bonds_accepted": 0, "angle_from_the_leaving_atom": 173}, {"atoms": "Zr6–F10", "group": "F", "length_ang": 2.027, "bond_order": 0.61, "charge": -0.62, "hydrogen_bonds_accepted": 0, "angle_from_the_leaving_atom": 83}, {"atoms": "Zr6–O12", "group": "OH", "length_ang": 2.05, "bond_order": 0.71, "charge": -0.84, "hydrogen_bonds_accepted": 1, "angle_from_the_leaving_atom": 84}, {"atoms": "Zr6–O13", "group": "OH₂", "length_ang": 2.32, "bond_order": 0.31, "charge": -0.73, "hydrogen_bonds_accepted": 0, "angle_from_the_leaving_atom": 83}]}, {"point": "saddle 3", "what": "Between the two ends of its descents, H21 moves from O11 to O14 and H28 moves from O14 to O5.", "unstable_mode_per_cm": "696i", "that_mode_mostly_changes": ["O5–H28", "O14–H28"], "free_energy_at_25_C_kJ_per_mol": {"ωB97M-V": -83.4, "PBE0-D3(BJ)": -58.8, "r²SCAN-D4": -87.4, "LC-ωPBE-D3(BJ)": -83.8, "ωB97M-V in C-PCM": -119.5}, "energy_without_thermal_terms_by_ωB97M-V_kJ_per_mol": -151.4, "centre": "Zr6", "centre's_charge": 1.76, "centre's_neighbours": [{"atoms": "Zr6–O5", "group": "OH(Zr), which leaves", "length_ang": 2.306, "bond_order": 0.31, "charge": -0.78, "hydrogen_bonds_accepted": 1}, {"atoms": "Zr6–O8", "group": "OH", "length_ang": 2.098, "bond_order": 0.6, "charge": -0.87, "hydrogen_bonds_accepted": 1, "angle_from_the_leaving_atom": 83}, {"atoms": "Zr6–O9", "group": "OH", "length_ang": 1.999, "bond_order": 0.88, "charge": -0.85, "hydrogen_bonds_accepted": 0, "angle_from_the_leaving_atom": 170}, {"atoms": "Zr6–F10", "group": "F", "length_ang": 2.029, "bond_order": 0.6, "charge": -0.62, "hydrogen_bonds_accepted": 0, "angle_from_the_leaving_atom": 78}, {"atoms": "Zr6–O12", "group": "OH₂", "length_ang": 2.289, "bond_order": 0.32, "charge": -0.74, "hydrogen_bonds_accepted": 0, "angle_from_the_leaving_atom": 83}, {"atoms": "Zr6–O13", "group": "OH", "length_ang": 2.003, "bond_order": 0.86, "charge": -0.86, "hydrogen_bonds_accepted": 0, "angle_from_the_leaving_atom": 91}], "other_changing_bonds": [{"atoms": "O5–H28", "length_ang": 1.278, "bond_order": 0.35}, {"atoms": "O11–H21", "length_ang": 1.419, "bond_order": 0.26}, {"atoms": "O14–H21", "length_ang": 1.071, "bond_order": 0.58}, {"atoms": "O14–H28", "length_ang": 1.158, "bond_order": 0.47}]}, {"point": "intermediate 3", "what": "an intermediate with the bond whole, and a new group other than water on the metal", "molecules": "Zr₂H₁₃O₁₀F + H₂O", "free_energy_at_25_C_kJ_per_mol": {"ωB97M-V": -89.2, "PBE0-D3(BJ)": -60.3, "r²SCAN-D4": -85.3, "LC-ωPBE-D3(BJ)": -83.7, "ωB97M-V in C-PCM": -120.1}, "energy_without_thermal_terms_by_ωB97M-V_kJ_per_mol": -173.5, "centre": "Zr6", "centre's_charge": 1.78, "centre's_neighbours": [{"atoms": "Zr6–O5", "group": "OH₂(Zr), which leaves", "length_ang": 2.427, "bond_order": 0.22, "charge": -0.68, "hydrogen_bonds_accepted": 0}, {"atoms": "Zr6–O8", "group": "OH", "length_ang": 2.089, "bond_order": 0.62, "charge": -0.86, "hydrogen_bonds_accepted": 1, "angle_from_the_leaving_atom": 84}, {"atoms": "Zr6–O9", "group": "OH", "length_ang": 1.988, "bond_order": 0.91, "charge": -0.84, "hydrogen_bonds_accepted": 0, "angle_from_the_leaving_atom": 172}, {"atoms": "Zr6–F10", "group": "F", "length_ang": 2.022, "bond_order": 0.61, "charge": -0.61, "hydrogen_bonds_accepted": 0, "angle_from_the_leaving_atom": 76}, {"atoms": "Zr6–O12", "group": "OH₂", "length_ang": 2.28, "bond_order": 0.34, "charge": -0.74, "hydrogen_bonds_accepted": 0, "angle_from_the_leaving_atom": 79}, {"atoms": "Zr6–O13", "group": "OH", "length_ang": 2.003, "bond_order": 0.86, "charge": -0.87, "hydrogen_bonds_accepted": 0, "angle_from_the_leaving_atom": 84}]}, {"point": "saddle 4", "what": "Between the two ends of its descents, Zr6–O5 breaks.", "unstable_mode_per_cm": "84i", "that_mode_mostly_changes": ["O5–Zr6"], "free_energy_at_25_C_kJ_per_mol": {"ωB97M-V": -87.1, "PBE0-D3(BJ)": -58.5, "r²SCAN-D4": -83.0, "LC-ωPBE-D3(BJ)": -81.9, "ωB97M-V in C-PCM": -120.9}, "energy_without_thermal_terms_by_ωB97M-V_kJ_per_mol": -164.1, "centre": "Zr6", "centre's_charge": 1.79, "centre's_neighbours": [{"atoms": "Zr6–O5", "group": "OH₂(Zr), which leaves", "length_ang": 2.695, "bond_order": 0.12, "charge": -0.7, "hydrogen_bonds_accepted": 0}, {"atoms": "Zr6–O8", "group": "OH", "length_ang": 1.984, "bond_order": 0.91, "charge": -0.84, "hydrogen_bonds_accepted": 0, "angle_from_the_leaving_atom": 173}, {"atoms": "Zr6–O9", "group": "OH", "length_ang": 2.059, "bond_order": 0.7, "charge": -0.9, "hydrogen_bonds_accepted": 0, "angle_from_the_leaving_atom": 66}, {"atoms": "Zr6–F10", "group": "F", "length_ang": 2.06, "bond_order": 0.55, "charge": -0.6, "hydrogen_bonds_accepted": 1, "angle_from_the_leaving_atom": 83}, {"atoms": "Zr6–O12", "group": "OH", "length_ang": 2.088, "bond_order": 0.62, "charge": -0.86, "hydrogen_bonds_accepted": 1, "angle_from_the_leaving_atom": 84}, {"atoms": "Zr6–O13", "group": "OH", "length_ang": 2.092, "bond_order": 0.62, "charge": -0.86, "hydrogen_bonds_accepted": 1, "angle_from_the_leaving_atom": 78}], "other_imaginary_modes_counted_as_real_per_cm": ["23i"]}, {"point": "the products' complex", "molecules": "ZrH₈O₆ + ZrH₇O₅F", "free_energy_at_25_C_kJ_per_mol": {"ωB97M-V": -115.7, "PBE0-D3(BJ)": -82.8, "r²SCAN-D4": -108.9, "LC-ωPBE-D3(BJ)": -111.0, "ωB97M-V in C-PCM": -161.7}, "energy_without_thermal_terms_by_ωB97M-V_kJ_per_mol": -187.1, "centre": "Zr6", "centre's_charge": 1.75, "centre's_neighbours": [{"atoms": "Zr6–O5", "group": "OH(Zr), which leaves", "length_ang": 4.266, "bond_order": 0, "charge": -0.84, "hydrogen_bonds_accepted": 1}, {"atoms": "Zr6–O8", "group": "OH", "length_ang": 2.015, "bond_order": 0.83, "charge": -0.88, "hydrogen_bonds_accepted": 0}, {"atoms": "Zr6–O9", "group": "OH₂", "length_ang": 2.277, "bond_order": 0.34, "charge": -0.73, "hydrogen_bonds_accepted": 0}, {"atoms": "Zr6–F10", "group": "F", "length_ang": 2.025, "bond_order": 0.61, "charge": -0.62, "hydrogen_bonds_accepted": 0}, {"atoms": "Zr6–O12", "group": "OH", "length_ang": 2.093, "bond_order": 0.61, "charge": -0.87, "hydrogen_bonds_accepted": 1}, {"atoms": "Zr6–O13", "group": "OH₂", "length_ang": 2.262, "bond_order": 0.35, "charge": -0.73, "hydrogen_bonds_accepted": 0}, {"atoms": "Zr6–O14", "group": "OH", "length_ang": 2.006, "bond_order": 0.86, "charge": -0.86, "hydrogen_bonds_accepted": 0}]}], "barrier": {"at_25_C_kJ_per_mol": {"ωB97M-V": 55.9, "PBE0-D3(BJ)": 47.1, "r²SCAN-D4": 46.6, "LC-ωPBE-D3(BJ)": 52.3, "ωB97M-V in C-PCM": 67.3}, "range_over_the_methods_kJ_per_mol": 20.7, "that_range_as_percent_of_ωB97M-V's_barrier": 37, "by_ωB97M-V_it_runs": "from intermediate 2 to saddle 3", "its_parts_by_ωB97M-V_kJ_per_mol": {"energy_in_a_vacuum": 99.5, "the_continuum": -33.8, "zero_point_energy": -13.0, "thermal_enthalpy": -3.6, "minus_T_times_entropy": 6.7}, "the_same_rise_by_the_structures'_B3LYP-D4_kJ_per_mol": 51.1}, "rates": [{"celsius": 25, "barrier_by_ωB97M-V_kJ_per_mol": 55.9, "log10_of_the_rate_per_second_with_1_mol_per_L_of_etchant": {"ωB97M-V": 3.0, "PBE0-D3(BJ)": 4.5, "r²SCAN-D4": 4.6, "LC-ωPBE-D3(BJ)": 3.6, "ωB97M-V in C-PCM": 1.0}}, {"celsius": 80, "barrier_by_ωB97M-V_kJ_per_mol": 57.2, "log10_of_the_rate_per_second_with_1_mol_per_L_of_etchant": {"ωB97M-V": 4.4, "PBE0-D3(BJ)": 5.8, "r²SCAN-D4": 5.9, "LC-ωPBE-D3(BJ)": 5.0, "ωB97M-V in C-PCM": 2.7}}], "another_path": {"mechanism": "binding first: the metal takes a new group, beside its waters or in place of one, and the bond breaks afterwards", "points": ["the reactants' complex", {"point": "saddle 5", "what": "Between the two ends of its descents, Zr6–F10 forms.", "unstable_mode_per_cm": "96i", "that_mode_mostly_changes": ["Zr6–F10"], "free_energy_at_25_C_kJ_per_mol": {"ωB97M-V": -61.2, "PBE0-D3(BJ)": -38.2, "r²SCAN-D4": -59.8, "LC-ωPBE-D3(BJ)": -57.9, "ωB97M-V in C-PCM": -89.1}, "energy_without_thermal_terms_by_ωB97M-V_kJ_per_mol": -145.9, "centre": "Zr6", "centre's_charge": 1.81, "centre's_neighbours": [{"atoms": "Zr6–O5", "group": "OH(Zr), which leaves", "length_ang": 2.127, "bond_order": 0.52, "charge": -0.81, "hydrogen_bonds_accepted": 0}, {"atoms": "Zr6–O7", "group": "OH₂", "length_ang": 2.287, "bond_order": 0.33, "charge": -0.73, "hydrogen_bonds_accepted": 0, "angle_from_the_leaving_atom": 76}, {"atoms": "Zr6–O8", "group": "OH", "length_ang": 1.984, "bond_order": 0.92, "charge": -0.87, "hydrogen_bonds_accepted": 0, "angle_from_the_leaving_atom": 138}, {"atoms": "Zr6–O9", "group": "OH", "length_ang": 1.97, "bond_order": 0.95, "charge": -0.82, "hydrogen_bonds_accepted": 0, "angle_from_the_leaving_atom": 116}, {"atoms": "Zr6–F10", "group": "F", "length_ang": 3.058, "bond_order": 0.06, "charge": -0.68, "hydrogen_bonds_accepted": 3, "angle_from_the_leaving_atom": 80}, {"atoms": "Zr6–O13", "group": "OH", "length_ang": 2.05, "bond_order": 0.71, "charge": -0.83, "hydrogen_bonds_accepted": 1, "angle_from_the_leaving_atom": 85}]}, "intermediate 2", "saddle 3", "intermediate 3", "saddle 4", "the products' complex"], "barrier_at_25_C_kJ_per_mol": {"ωB97M-V": 55.9, "PBE0-D3(BJ)": 47.1, "r²SCAN-D4": 46.6, "LC-ωPBE-D3(BJ)": 52.3, "ωB97M-V in C-PCM": 67.3}}, "net_reaction": {"about": "That bond's reaction with the neutral reagent, between separate molecules in the continuum with no explicit water, each at 1 mol/L but for water, which is pure. Against eight measured equilibria, ωB97M-V's net reactions are 28 kJ/mol (109%) too favourable for the four in which HF replaces a borate's OH, and 6 (47%) off on average for the rest. Against the NBS tables (Wagman et al., J. Phys. Chem. Ref. Data 11, Suppl. 2, 1982), ωB97M-V in SMD hydrates a lone HF 14 kJ/mol (43%) too weakly, and a water 4 kJ/mol (16%) too strongly, which by itself makes the side with HF too high.", "smiles": "F + [OH][Zr]([OH])([OH])[O][Zr]([OH])([OH])[OH] >> [OH][Zr]([OH])([OH])[F] + [OH][Zr]([OH])([OH])[OH]", "free_energy_at_25_C_kJ_per_mol": {"ωB97M-V": -51.7, "PBE0-D3(BJ)": -47.3, "r²SCAN-D4": -50.2, "LC-ωPBE-D3(BJ)": -54.2, "CCSD(T)": -39.8, "ωB97M-V in C-PCM": -50.4}, "energy_without_thermal_terms_by_ωB97M-V_kJ_per_mol": -27.8}, "other_saddles_or_held_points": {"about": "These are the structures' own B3LYP-D4 energies, with no thermal terms, above the reactants' complex. None is on the paths above.", "list": [{"between": ["the products' complex", "intermediate 2"], "is_a_saddle": true, "energy_kJ_per_mol": 14.6, "changing_bonds_ang": ["O–Zr 3.02"]}]}, "starts_in_the_search": 10227, "series": ["M(OH)₃–OM(OH)₃, in which what changes is the element M", "Zr(OH)₃–OZr(OH)₃ with each etchant"], "structures_ang": {"the separate cluster": ["O -2.193 0.197 0.410", "Zr -0.830 1.626 0.613", "O -0.705 2.315 2.484", "O -1.152 3.175 -0.607", "O 0.803 0.642 0.095", "Zr 1.154 -1.198 -0.498", "O -0.678 -2.026 -0.481", "O 2.355 -2.143 0.782", "O 2.017 -1.304 -2.283", "H -1.859 -0.671 0.086", "H -0.730 1.782 3.292", "H -1.416 3.128 -1.537", "H -1.011 -2.685 -1.108", "H 2.250 -2.194 1.743", "H 1.997 -0.644 -2.992"], "the reactants' complex": ["O 0.325 1.619 1.981", "Zr -1.384 1.223 0.868", "O -1.503 -0.795 1.449", "O -2.787 0.338 -0.734", "O 0.152 0.615 -0.632", "Zr 1.882 -0.646 -0.691", "O -1.699 2.933 -0.159", "O 0.716 -1.817 0.845", "O 3.177 -2.151 -0.606", "F -1.766 -1.527 -2.076", "O -2.753 1.737 2.280", "O 0.642 -1.630 -2.195", "O 2.438 0.468 1.159", "O 2.968 0.556 -1.830", "H 0.262 1.799 2.930", "H -2.234 -1.370 1.184", "H -3.134 0.978 -1.374", "H 0.907 -2.494 -2.545", "H 1.168 -2.153 1.633", "H -2.386 -0.424 -1.281", "H 1.626 0.970 1.562", "H -0.207 -1.449 1.137", "H -3.012 1.151 3.005", "H -2.186 3.171 -0.958", "H -0.423 -1.593 -2.148", "H 3.157 1.113 1.068", "H -0.090 0.952 -1.508", "H 2.947 1.494 -2.064", "H 3.199 -3.067 -0.301"], "saddle 1": ["O 2.957 2.125 0.558", "Zr 1.641 0.314 -0.137", "O 3.151 0.005 -1.416", "O 2.172 -0.870 1.429", "O 0.223 -0.823 -0.821", "Zr -1.754 -0.919 -1.153", "O -1.448 -2.870 0.061", "O -3.467 -0.678 -0.115", "O -2.093 -1.924 -2.839", "F -1.663 0.074 1.708", "O 0.725 1.927 -1.491", "O 0.341 1.431 1.345", "O -1.674 1.037 -1.829", "O -0.214 -2.046 2.248", "H 2.581 2.868 1.057", "H 3.999 0.455 -1.530", "H 0.685 -1.715 2.005", "H -2.252 -3.339 0.336", "H -3.247 -0.365 0.784", "H -2.970 -2.046 -3.233", "H -0.782 -1.235 2.169", "H 0.767 2.857 -1.223", "H -0.255 1.702 -1.657", "H 2.798 -0.649 2.133", "H -2.446 1.619 -1.866", "H 0.082 2.332 1.103", "H 3.607 2.506 -0.053", "H -0.930 -2.679 0.905", "H -0.536 0.904 1.523"], "intermediate 1": ["O 1.860 -2.050 -1.964", "Zr 1.319 -0.728 -0.523", "O 3.671 -0.367 -0.535", "O 1.470 -1.866 1.196", "O -0.632 -0.895 -0.495", "Zr -2.218 -0.452 0.662", "O 1.462 1.096 0.485", "O -0.921 1.282 1.431", "O -3.024 0.848 -0.697", "F -3.324 -2.059 0.198", "O 1.161 0.766 -2.301", "O -0.974 -1.735 2.146", "O -3.295 0.003 2.330", "O -1.069 2.188 -2.022", "H 2.572 -1.998 -2.616", "H 4.285 -1.092 -0.734", "H 0.002 -1.824 1.906", "H -0.910 1.451 2.384", "H 1.851 1.896 0.108", "H -1.805 1.698 -1.562", "H 1.138 0.342 -3.173", "H 4.084 0.152 0.174", "H 0.323 1.316 -2.238", "H 0.043 1.299 1.105", "H -1.026 -1.559 3.097", "H -3.087 0.303 3.223", "H -3.765 1.432 -0.480", "H -1.448 2.495 -2.859", "H 2.257 -1.942 1.753"], "saddle 2": ["O -2.535 0.129 0.095", "Zr -0.877 1.263 0.542", "O -1.793 2.986 0.984", "O -0.539 0.460 2.375", "O 0.482 -0.073 -0.363", "Zr 0.775 -2.149 -0.374", "O 0.967 2.536 0.436", "O 0.460 -1.903 1.904", "O 0.790 -2.415 -2.354", "F 0.461 -4.071 0.174", "O -1.101 1.994 -1.702", "O 2.751 -2.103 -0.107", "O -1.522 -2.208 -0.385", "O 2.329 1.312 -1.173", "H -3.195 0.392 -0.562", "H -1.628 3.932 0.890", "H -0.890 0.746 3.229", "H 0.868 3.484 0.265", "H -0.018 -2.605 2.371", "H 0.084 -2.519 -3.005", "H 1.368 0.459 -0.785", "H -1.961 -2.889 0.146", "H -1.031 2.950 -1.856", "H 1.685 2.111 -0.278", "H 3.332 -2.046 0.662", "H -2.002 -1.333 -0.205", "H 0.061 -1.026 2.201", "H -0.487 1.581 -2.331", "H 3.164 1.006 -0.792"], "intermediate 2": ["O -1.306 -0.343 -3.322", "Zr -0.313 0.690 -1.923", "O 0.625 1.980 -3.143", "O 1.494 -0.720 -2.165", "O -0.666 -0.718 -0.323", "Zr 0.394 -1.521 1.432", "O 1.072 1.636 -0.362", "O 1.167 0.354 1.861", "O 1.165 -2.414 3.061", "F -0.955 -3.021 1.240", "O -1.855 1.812 -1.201", "O 1.840 -2.013 0.064", "O -1.387 -0.580 2.582", "O -2.187 1.701 1.490", "H -1.000 -0.998 -3.964", "H 1.381 2.569 -3.018", "H 1.721 -1.248 -1.330", "H 1.145 1.176 0.545", "H 0.841 0.907 2.586", "H 0.995 -3.270 3.475", "H -1.710 0.282 2.176", "H -1.650 2.424 1.848", "H -2.061 2.700 -1.527", "H 1.976 1.839 -0.645", "H 2.712 -2.356 0.307", "H -2.170 -1.143 2.685", "H -1.535 -1.134 -0.441", "H -2.057 1.747 0.504", "H 2.322 -0.338 -2.494"], "saddle 3": ["O -1.766 0.373 -2.696", "Zr -0.104 0.982 -1.773", "O 0.663 2.179 -3.174", "O 1.109 -0.666 -2.186", "O -0.893 -0.363 0.043", "Zr 0.209 -1.586 1.658", "O 1.565 1.400 -0.288", "O 1.252 0.214 1.933", "O 1.311 -2.820 2.781", "F -0.788 -3.033 0.643", "O -1.044 2.568 -0.694", "O 1.742 -1.865 -0.019", "O -1.211 -1.154 3.004", "O -2.206 1.367 1.109", "H -2.474 -0.233 -2.439", "H 1.407 2.044 -3.776", "H 0.836 -1.280 -2.883", "H 1.464 0.954 0.638", "H 0.941 0.820 2.620", "H 1.800 -3.633 2.601", "H -1.805 2.044 0.383", "H -3.158 1.273 0.938", "H -0.488 3.291 -0.369", "H 2.452 1.169 -0.604", "H 2.660 -1.638 0.192", "H -1.859 -0.437 2.976", "H -1.488 -1.003 -0.381", "H -1.655 0.447 0.674", "H 1.525 -1.413 -0.912"], "intermediate 3": ["O -1.853 0.538 -2.649", "Zr -0.103 1.047 -1.820", "O 0.580 2.234 -3.268", "O 0.996 -0.683 -2.253", "O -0.902 -0.534 -0.059", "Zr 0.404 -1.585 1.695", "O 1.741 1.349 -0.500", "O 1.408 0.246 1.768", "O 1.510 -2.644 2.963", "F -0.557 -3.134 0.820", "O -0.848 2.412 -0.452", "O 1.782 -1.844 -0.103", "O -1.078 -0.953 2.885", "O -2.485 1.121 1.193", "H -2.544 -0.058 -2.329", "H 0.553 3.200 -3.303", "H 0.607 -1.308 -2.882", "H 1.643 0.935 0.437", "H 1.114 0.890 2.428", "H 1.589 -3.600 3.089", "H -1.979 1.770 0.623", "H -3.413 1.195 0.924", "H -0.241 2.927 0.099", "H 2.559 0.983 -0.870", "H 2.695 -1.554 0.045", "H -1.687 -0.241 2.626", "H -1.335 -1.266 -0.531", "H -1.640 -0.032 0.408", "H 1.486 -1.411 -0.986"], "saddle 4": ["O -1.421 0.520 -3.213", "Zr -0.180 1.302 -1.859", "O 0.908 2.461 -3.076", "O 1.008 -0.601 -2.109", "O -0.957 -0.009 -0.114", "Zr 0.456 -1.498 1.631", "O 1.466 1.621 -0.354", "O 1.336 -2.760 2.885", "O -0.964 -2.549 0.574", "F -0.989 -0.852 2.949", "O -1.369 2.681 -1.027", "O 1.791 -1.727 0.042", "O 1.296 0.403 1.874", "O -2.487 1.035 1.756", "H -1.378 -0.275 -3.761", "H 1.629 3.062 -2.842", "H 0.634 -1.279 -2.691", "H 2.385 1.581 -0.658", "H 1.563 -2.616 3.814", "H -0.737 -3.394 0.160", "H -3.433 0.824 1.725", "H -1.633 0.428 0.485", "H -1.943 2.604 -0.253", "H 1.424 1.145 0.560", "H 2.723 -1.499 0.175", "H 0.915 0.996 2.539", "H -1.298 -0.906 -0.325", "H -2.091 0.382 2.376", "H 1.343 -1.079 -1.261"], "the products' complex": ["O 0.378 -0.654 -1.575", "Zr 2.097 0.483 -0.584", "O 2.699 0.777 -2.487", "O 3.394 -1.454 -0.912", "O 1.511 -0.658 1.041", "Zr -2.721 -0.125 1.112", "O 3.609 1.434 0.347", "O -4.337 0.304 -0.013", "O -1.788 1.572 -0.086", "F -3.144 1.128 2.646", "O 0.730 2.001 -0.335", "O -1.640 -1.365 -0.182", "O -0.713 0.039 2.139", "O -3.459 -1.721 2.077", "H 0.077 -0.400 -2.460", "H 2.882 0.158 -3.205", "H 3.615 -1.721 -1.819", "H 4.288 1.985 -0.065", "H -4.450 1.039 -0.631", "H -2.212 1.862 -0.907", "H -3.418 -2.664 1.869", "H 1.552 -1.623 1.091", "H 0.990 2.832 0.088", "H 0.174 -0.225 1.709", "H -1.549 -2.306 0.025", "H -0.540 0.768 2.754", "H -0.787 1.747 -0.183", "H -0.446 -0.939 -1.033", "H 3.210 -2.273 -0.424"], "saddle 5": ["O 3.071 2.207 0.691", "Zr 1.955 0.707 0.040", "O 3.178 0.070 -1.417", "O 2.270 -0.732 1.448", "O 0.348 -0.536 -0.817", "Zr -1.767 -0.566 -1.041", "O -1.288 -2.633 -0.187", "O -3.379 -0.437 0.109", "O -2.433 -1.288 -2.749", "F -1.570 -0.064 1.969", "O 0.904 2.206 -1.351", "O 0.283 1.463 1.394", "O -1.559 1.431 -1.453", "O -0.019 -2.159 2.042", "H 3.037 3.072 1.119", "H 3.026 -0.594 -2.103", "H 2.730 -0.552 2.280", "H -2.039 -3.221 -0.011", "H -3.073 -0.268 1.028", "H -1.932 -1.438 -3.564", "H -0.626 -1.378 2.151", "H 0.988 3.143 -1.120", "H -0.088 2.006 -1.427", "H -0.751 -2.570 0.673", "H -0.100 2.322 1.162", "H -2.249 2.082 -1.264", "H 0.737 -1.389 -1.074", "H 0.849 -1.735 1.827", "H -0.503 0.850 1.643"]}, "run_times": ["search by a learned potential (OrbMol-v2) plus a model of solvation (29 atoms): 869 s on 32 vCPUs (AMD EPYC).", "convergence of saddles, with the descents to their ends, by B3LYP-D4 in C-PCM water, in PySCF, 8 runs (29 atoms): 832 to 1,531 s each on 16 vCPUs (AMD EPYC, Intel Xeon).", "relaxation of the lowest candidates by B3LYP-D4 in C-PCM water, in PySCF, 10 runs (29 atoms): 299 to 820 s each on 16 vCPUs (AMD EPYC, Intel Xeon).", "search by a learned potential (OrbMol-v2) plus a model of solvation, 5 runs (14 to 29 atoms): 142 to 2,333 s each on 16 vCPUs (AMD EPYC, Intel Xeon).", "vibrations by B3LYP-D4 in C-PCM water, in PySCF, 11 runs (29 atoms): 831 to 1,359 s each on 32 vCPUs (AMD EPYC, Intel Xeon).", "def2-TZVPD single points in PySCF, in four functionals in SMD water, and in ωB97M-V also in C-PCM and a vacuum, 17 runs (29 atoms): 785 to 1,362 s each on 8 vCPUs (AMD EPYC, Intel Xeon).", "relaxation of the lowest candidates by B3LYP-D4 in C-PCM water, in PySCF (15 atoms): 233 s on 8 vCPUs (AMD EPYC).", "vibrations by B3LYP-D4 in C-PCM water, in PySCF (15 atoms): 340 s on 16 vCPUs (AMD EPYC).", "relaxation of the lowest candidates by B3LYP-D4 in C-PCM water, in PySCF, 5 runs (2 to 14 atoms): 12 to 144 s each on 4 vCPUs (AMD EPYC).", "vibrations by B3LYP-D4 in C-PCM water, in PySCF, 5 runs (2 to 14 atoms): 7 to 233 s each on 4 vCPUs (AMD EPYC).", "def2-TZVPD single points in PySCF, in four functionals in SMD water, and in ωB97M-V also in C-PCM and a vacuum, 6 runs (2 to 15 atoms): 11 to 511 s each on 4 vCPUs (AMD EPYC).", "search by a learned potential (OrbMol-v2) plus a model of solvation, 3 runs (2 to 9 atoms): 11 to 240 s each on 4 vCPUs (AMD EPYC)."]}